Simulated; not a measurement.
{"formula": "KTaP2O6(P2O7)", "space_group": "P2_12_12_1", "property": "point defect", "of": {"defect": "interstitial K"}, "method": {"name": "r²SCAN supercell at one k-point, searched from several starting structures in PBEsol, relaxed in VASP, given its energies by single points in our DFT code, corrected for its size, and set against HSE06's band edges", "program": "VASP 6.6.1 for the supercells' structures, with our DFT code for their energies, our DFT code for the band edges and the permittivity, and pydefect 0.10.1 for the correction", "known_error": "This sort of defect wasn't checked systematically, but donors' levels deeper than 0.1 eV were 0.4 eV from measured ones on average, and anion vacancies' 0.6 eV; formation energies were 0.5 eV off for Schottky and Frenkel pairs, nearly all in halides, and a like calculation of neutral oxygen vacancies was 0.8 eV off. All those tests but the oxygen vacancies' had VASP's energies for the supercells, and not our DFT code's. The cells weren't relaxed again in our DFT code, which would usually change the energies only slightly. A capture's relaxation and emission peak are more sensitive to that."}, "notes": ["Charges from +1 to −1 were calculated, in a supercell of 152 atoms whose images lie 11.0 Å apart. There, at one mean-value k-point, away from Γ, VASP relaxed six defect structures with PBEsol, and then, with r²SCAN, the best at each charge that the defect held. A relaxation stops, often at its first step in the second functional, once it is predicted to gain under 4 meV more in the first or 8 meV in the second, and that gain is counted. One that runs out of steps may have up to 50 meV left. The size correction (after Kumagai and Oba) uses a static permittivity of 6.5 to 8.0 by axis.", "Only its likeliest places were calculated, so a lower one may have been missed. Only the nearest neighbours are listed, so longer bonds may be left out. In such a compound of Ta, HSE06's gap may be too wide as well as too narrow, and the levels' depths err with it. The edges' error also passes into the formation energies of charged states, and of those with a shallow or localised carrier.", "The remaining notes are on the crystal's structure and ground state.", "In a wide-gap oxide of Ti, V, Nb, Ta, Mo or W, the gap in r²SCAN is typically 0 to 15% below the measured edge of absorption, by our tests.", "With spin–orbit coupling a gap in r²SCAN is usually too narrow, so it needn't be nearer the real one than the gap without."], "caution": "The crystal's structure or ground state is in some doubt; see the notes after the results.", "structure": {"cell": {"a": 7.072, "b": 8.453, "c": 17.972}, "sites": [["K", "4a", 0.2402, 0.2006, 0.024], ["Ta", "4a", 0.2273, 0.7812, 0.7906], ["P", "4a", 0.0587, 0.7868, 0.073], ["P", "4a", 0.0803, 0.3921, 0.5729], ["P", "4a", 0.0992, 0.8418, 0.3207], ["P", "4a", 0.0984, 0.4005, 0.8344], ["O", "4a", 0.0083, 0.2688, 0.5119], ["O", "4a", 0.0052, 0.8328, 0.8542], ["O", "4a", 0.042, 0.557, 0.5543], ["O", "4a", 0.0523, 0.8414, 0.4], ["O", "4a", 0.0683, 0.3005, 0.2317], ["O", "4a", 0.0833, 0.8321, 0.7022], ["O", "4a", 0.0989, 0.399, 0.9158], ["O", "4a", 0.1168, 0.2394, 0.3828], ["O", "4a", 0.1346, 0.563, 0.7976], ["O", "4a", 0.15, 0.9361, 0.0919], ["O", "4a", 0.185, 0.9974, 0.2905], ["O", "4a", 0.1978, 0.6384, 0.0787], ["O", "4a", 0.2436, 0.7075, 0.2961]], "relaxed_in": "r²SCAN", "starting_structure": "a calculated one from the Materials Project"}, "values": {"host_band_gap_eV": 5.43, "stable_charges": [1, 0], "further_charges_may_be_stable": true, "transition_levels": [{"charges": "+1/0", "above_valence_band_eV": 4.09, "below_conduction_band_eV": 1.35, "kind": "electron localised at the defect"}], "formation_energy_with_fermi_level_at_valence_band_top_eV": {"+1": -2.56, "0": 1.52}, "formation_energy_with_fermi_level_in_mid_gap_eV": 0.15, "growth_for_these_energies": {"favours_the_defect": "most", "chemical_potentials_from_elements_at_0_K_eV": {"K": -3.0}, "in_equilibrium_with": ["elemental P", "solid KPO₃ from the Materials Project", "solid KTa(PO₄)₂ from the Materials Project"]}, "opposite_growth": {"chemical_potentials_from_elements_at_0_K_eV": {"K": -4.95}, "in_equilibrium_with": ["O₂ gas at 1000 K and 1 bar", "solid P₂O₅ from the Materials Project", "solid TaO(PO₄) from the Materials Project"], "adds_to_formation_energy_eV": 1.96}, "unpaired_electrons": {"+1": 0, "0": 1}, "capture_of_a_carrier": {"charge_before": 0, "captures": "hole", "zero_phonon_line_eV": 4.09, "relaxation_energy_eV": 1.01, "mean_phonon_energy_meV": 111, "huang_rhys_factor": 9.1, "classical_barrier_to_nonradiative_capture_eV": 2.35, "emission_peak_if_radiative_eV": 3.08, "emission_width_at_300_K_eV": 0.8}}, "ground_state": {"method": "r²SCAN", "program": "our DFT code", "energy_above_hull_meV_per_atom": 0, "magnetic_order": "none"}, "notes_on_the_results": {"notes": ["Aligned by the mean electrostatic potential, HSE06's valence-band top lies 0.82 eV below r²SCAN's, and its conduction-band bottom 0.31 eV above r²SCAN's, whose gap is 4.29 eV with the supercell's settings. These values leave out spin–orbit coupling, which narrows the ground state's gap by 0.11 eV. Unless it is said below, a deep level stays put while those edges move, so its depth changes by that edge's shift.", "The formation energies and levels are from single points in our DFT code with r²SCAN, at the same k-point, on the structures that VASP relaxed: the perfect cell's and the defect's at a charge of +1, and also as the trapped electron distorts it. The elements' energies are our DFT code's too, as the chemical potentials are. The structures, the spins, the orbitals that decide which states count and the relaxation that follows a capture are VASP's. So are r²SCAN's own gap and band edges above, and the energy by which the perfect crystal traps a carrier, which therefore compares only roughly with the energies here.", "At the level (+1/0) the electron is localised on a single Ta (one with 6 O neighbours). Its energy is taken from the orbital that it fills, in the distorted cell with that orbital empty, since r²SCAN would spread it out, and moves with the conduction-band bottom from r²SCAN to HSE06. It isn't known whether the defect can turn negative, since no starting structure put a second electron into the first one's distortion.", "At a charge of +1, it has 6 O at 2.44 to 2.77 Å, and 3 O atoms have moved 0.9 to 1.1 Å off their sites. At a charge of 0 the defect has the localised electron. 82% of its orbital is on one Ta. The Ta's 6 bonds to O, of 1.91 to 2.07 Å, lengthen by between 0.02 and 0.09 Å.", "From its element at 0 K, whatever else that would form, it costs 3.00 eV less.", "At a charge of 0 the defect can capture a hole from the valence-band top, which frees 4.09 eV. The atoms then move, by 2.4 amu^½ Å in mass-weighted distance, and give 1.01 eV to phonons, so the emission peaks at 3.08 eV. Of that relaxation, 0.28 eV is the correction for the cell's size, mostly for the ions' polarisation beyond it. The motion and its forces are only those within the cell. By the forces that set off that motion, the phonons' mean energy is 111 meV, and so the Huang–Rhys factor is 9.1. That makes the band 0.79 eV wide at half its height in the cold, and 0.80 eV at 300 K. The two states' parabolas cross 2.4 eV up, which is the classical barrier to capture without light. Any error in HSE06's gap passes into these energies. Stiff modes rule the phonons' mean energy, so the Huang–Rhys factor is a lower bound. The hole is taken from its band's edge, though by this method it first traps itself in this crystal, by 1.39 eV, which would lower the zero-phonon line by as much. In our tests in GaN, this method's emission peaks were 0.15 to 0.9 eV too low.", "By this method an electron also traps itself in the perfect crystal, by 0.95 eV, so no more than the rest of its depth binds it to the defect.", "O₂ is taken as no richer than at 1000 K and 1 bar, and all else is at 0 K. With the Fermi level less than 2.56 eV above the valence-band top its energy is below zero, so it would form until it had pushed the Fermi level back.", "The remaining notes are on the crystal's structure and ground state.", "The ground state's band edges weren't searched for again with spin–orbit coupling, so its gap with that may be too wide."]}, "run_times": {"this_property": ["Our DFT code, HSE06 single point with band energies (76 atoms, 9 k-points, bands at 1 k-point): 7.1 min on 32 vCPUs (AMD EPYC).", "Our DFT code, r²SCAN single point with band energies (76 atoms, 16 k-points, bands at 4 k-points): 94 s on 16 vCPUs (Intel Xeon).", "Our DFT code, r²SCAN DFPT Γ-point phonons, permittivity and Born charges with their ground state (76 atoms, 8 k-points, further k-points of its own for the field's response): 23 min on 16 vCPUs (Intel Xeon).", "pydefect, finite-size charge corrections, 14 runs: 2 to 9 s each on 4 vCPUs, summing to 54 s.", "Our DFT code, r²SCAN single point, 3 runs (1 k-point): from 58 s to 3.0 min (both of those: 153 atoms, charged cell) on 4 vCPUs (Intel Xeon), summing to 5.4 min.", "Our DFT code, r²SCAN single point with band energies (76 atoms, 16 k-points, bands at 12 k-points): 4.2 min on 4 vCPUs (Intel Xeon).", "Its runs, timed or not, include those on the perfect crystal, and any on an element, but not those behind its hull of competing phases."]}}